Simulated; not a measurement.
{"step": "CH2CHCH* → CH2CCH* + H*", "covered_by": "Al(CH3)*, 6 in the cell, or 5.9 a nm²", "face": "RhAl(110)", "about": "Part of a network of reactions for the thermal atomic layer deposition of RhAl on itself. The slab was cut from the crystal at rev-vdW-DF2's lattice (a = 2.990 Å), and is 6.4 Å thick, with its lowest 50% of atoms held and Al and Rh outermost. In rev-vdW-DF2 it had the lowest surface energy of 8 endings of 5 low-index faces that aren't polar, each in its smallest cell, at chemical potentials midway between those of the film's equilibria with its two neighbouring solids. In rev-vdW-DF2's tests of this slab with Cl, CO and an adatom, a finer k-mesh than the energies' moved an energy of adsorption by up to 0.04 eV (2.3%), a wider cell (where the site was the same) by 0.009 eV (0.5%), and more held layers by 0.06 eV (3.7%), where the percentages are of those energies' mean size.", "method": "Plane-wave PAW DFT in our DFT code. rev-vdW-DF2 made the structures and vibrations, from starts that learned potentials proposed, and r²SCAN+rVV10, optB88-vdW and RPBE are single points on those structures. optB88-vdW is close kin to rev-vdW-DF2, so their agreement shows little. RPBE has no dispersion, so it binds large fragments too weakly, to the slab and to each other. A star marks what is adsorbed. Energies are electronic, with no zero-point energy unless they say so. PET-MAD ran with D3 dispersion. The slab is Al32Rh32, with its lowest 32 atoms held, in a cell of 1.01 nm² by 25 Å, with a dipole correction. Its k-mesh is 2×2 shifted for structures and 3×3 for energies, which are extrapolated from a Gaussian smearing of 0.2 eV. Each energy had a search for lower electronic states. rev-vdW-DF2's also tested for a magnet, and the other methods have spin only where it found one. In a bond or a structure the slab's atoms are marked (s) and the layer's (l), and z is from the slab's highest atom under the layer alone. Atoms count as bonded within 1.22 times the sum of their covalent radii plus 0.1 Å, and hollows of different stacking aren't told apart. Wavenumbers are with the slab held still, so by the reduced mass the stretch of a bond to one of its atoms is too low, by up to about half where that atom is much the lighter. The layer is held still too, so the stretch of a heavy atom's bond to one of its light atoms can be several times too low. The layer's copies are spectators, and whatever the equation names is added to them. Every structure has that same count, which stay whole on the slab but are arranged anew, and its energy is taken against the layer alone, as its own search arranged it, which needn't be the lowest way. What is added can squeeze the spectators into the rest of a small cell, which can cost more than on a wide face at this coverage. Only a metal atom that is added, bare or in a complex, may bond to spectators, and not if one of its ligands is their like. Any other bond to one counts as another species, and so as another step. Whether such a layer would form, or last at a process's temperature, isn't tested here. Each reactant and product is at its lowest found, in a cell of its own with the whole layer.", "the_layer_alone_in_rev-vdW-DF2": {"copies_by_their_bonds": {"Al to 2 Al and 2 Rh": 6}}, "search": "The learned potential PET-MAD began 18 scans and 40 guesses with the bonds half made, tried tops in 80 further arrangements of the spectators, and refined the lowest. Another search began from a low pose of CH2CHCH* that DFT had relaxed, and DFT also tried pulling that apart. DFT tried only the lowest few paths, and a lower one may exist. Moves between sites, of the spectators too, are taken to be faster than the step.", "known_errors": ["Against 15 barriers of small molecules on Ru, Rh, Ir and NiAl, derived from measurements (three are those of functionals that match molecular beams, one of them RPBE), the mean absolute error was 0.41 eV (46% of the mean size) in rev-vdW-DF2, 0.50 (55%) in r²SCAN+rVV10, 0.35 (39%) in optB88-vdW and 0.16 (18%) in RPBE. On average rev-vdW-DF2 put the 7 from the gas 0.56 eV (77%) too low, the 5 splittings on the surface 0.29 eV (31%) too low and the 3 recombinations 0.28 eV (22%) too high. In rev-vdW-DF2, 29 differences between them of over 0.2 eV (0.87 on average) were 58% off, and 86% had the right sign. So rev-vdW-DF2 missed our pass mark (0.2 eV and 25%, with differences under 50% off and 85% right in sign). RPBE met it. Trends between faces are barely tested. No measured case had a halogen, a precursor or a large ligand, or was on Mo or a silicide.", "That check is of clean faces. Among spectators only two values were checked, water's binding among O on Ru and CO's barrier to burning among O on Rh (with 0.44 of a layer, against the measured 0.5), and the mean absolute error was 0.18 eV (20% of the mean size) in rev-vdW-DF2, 0.33 (37%) in r²SCAN+rVV10, 0.18 (21%) in optB88-vdW and 0.27 (30%) in RPBE. These are too few for a pass.", "A lower arrangement may exist. A fragment that is no step's reactant has seldom had such a start.", "Of 161 random states and tops on covered faces, a search twice as long from another seed found one lower by over 0.1 eV for 29 (18%), by 1.12 eV at most, and only a higher one for 25. It found one for 1 of the 2 that had none.", "In 14 random cases with no spin in the narrower cells, VASP's r²SCAN+rVV10 gave the saddles' heights over their two ends within 0.008 eV of this program's on average (1.0% of their mean size), and 0.04 eV at worst."], "outcome": "On the lowest proposed path DFT couldn't converge this step's saddle, so the barrier is only an estimate, which may be too high or too low. The top is no stationary point: DFT relaxed it with its reacting coordinates held where PET-MAD's path was highest, and with springs on any other bond within the adsorbate that was about to part. Its distances from the slab were held too, as a first relaxation slid away from that point or was otherwise unsound. ", "top_above_the_reactants_eV": {"clean": {"rev-vdW-DF2": 0.82, "r²SCAN+rVV10": 0.85, "RPBE": 0.94}}, "top_above_the_products_eV": {"clean": {"rev-vdW-DF2": 1.25, "r²SCAN+rVV10": 1.36, "optB88-vdW": 1.22, "RPBE": 1.29}}, "reaction_energy_eV": {"covered": {"rev-vdW-DF2": 0.28, "r²SCAN+rVV10": 0.18, "optB88-vdW": 0.49, "RPBE": 0.58, "range": "0.40 eV, 105% of their mean size (0.31 eV without RPBE)", "signs": "agree"}, "clean": {"rev-vdW-DF2": -0.43, "r²SCAN+rVV10": -0.51, "optB88-vdW": -0.33, "RPBE": -0.35}}, "in_rev-vdW-DF2": {"apart": {"CH2CHCH*": "C to 1 Rh", "CH2CCH*": "C to 1 Al and 2 Rh; C to 1 Al and 1 Rh", "H*": "H to 2 Rh"}, "at_the_top": {"bonds_to_the_slab_Å": {"C1–Rh(s)": [2.16, 2.25], "C1–Al(s)": [2.21], "C3–Rh(s)": [2.45]}, "own_bonds_Å": {"C1–H2": 1.12, "C1–C3": 1.44, "C3–C5": 1.36, "C5–H6": 1.09, "C5–H7": 1.09}, "bader_charge_e": -1.0, "bader_charges_e": {"C1": -0.61, "H2": -0.02, "C3": -0.14, "H4": -0.23, "C5": -0.06, "H6": 0.03, "H7": 0.02}, "work_function_eV": {"the_layer_alone": 3.98, "with_it": 4.03}, "wavenumbers_cm-1": "1067i 80 129 186 249 304 329 451 544 683 698 925 962 1057 1123 1155 1363 1508 2763 3037 3128", "to_the_nearest_spectators_Å": ["H4–Al(l) 2.13", "H6–H(l) 2.32", "H6–H(l) 2.65"], "structure_Å": "C1 0.00 0.00 1.46; H2 0.85 -0.39 2.07; C3 -1.21 -0.12 2.22; H4 -2.06 1.10 2.05; C5 -1.67 -0.84 3.27; H6 -1.26 -1.84 3.48; H7 -2.52 -0.52 3.86; Al(s) 1.18 -1.01 -0.11; Rh(s) 0.28 1.45 -0.12; Rh(s) -1.36 -0.87 -0.11; Al(l) -3.71 2.46 1.93; H(l) 0.68 -3.01 3.99; H(l) -3.13 -3.61 4.12"}}, "doubts": ["Some of these results are doubtful; see the notes after them."], "notes_on_the_results": {"doubts": ["In rev-vdW-DF2 1 of 2 starts of CH2CHCH* didn't stay as they were. The lowest of those bonded to a spectator, or changed or pushed off one, 0.65 eV below the given state, which may be short-lived.", "In rev-vdW-DF2 1 of 5 starts of CH2CCH* didn't stay as they were. The lowest of those bonded to a spectator, or changed or pushed off one, 0.06 eV below the given state, which may be short-lived.", "Another path has a saddle in rev-vdW-DF2, at +0.69 eV from this top."]}, "run_times": ["a search for a fragment's layers with the learned potential PET-MAD (124 atoms): 4,062 s on 16 vCPUs (AMD EPYC).", "anneals by molecular dynamics, and relaxations with a learned potential, and not DFT (94 atoms): 53 s on one shared H100.", "relaxations with a learned potential, and not DFT (94 atoms): 2 s on one shared H100.", "rev-vdW-DF2 relaxation of a slab in our DFT code, 5 runs (94 atoms): 95 to 203 s each on 16 vCPUs (AMD EPYC).", "rev-vdW-DF2 single point on a slab in our DFT code, with a search for lower electronic states, 3 runs (94 to 101 atoms): 23 to 240 s each on 16 vCPUs (AMD EPYC).", "a search for a fragment's poses with the learned potential PET-MAD (71 atoms): 294 s on 16 vCPUs (AMD EPYC).", "a search for a step's saddles with the learned potential PET-MAD, 3 runs (71 to 101 atoms): 592 to 1,633 s each on 16 vCPUs (AMD EPYC, Intel Xeon).", "a search for a fragment's poses among spectators with the learned potential PET-MAD (101 atoms): 478 s on 16 vCPUs (Intel Xeon).", "rev-vdW-DF2 search for a saddle and its ends in our DFT code, with the learned potential PET-MAD choosing the steps, 4 runs (101 atoms): 601 to 5,043 s each on 16 vCPUs (AMD EPYC, Intel Xeon).", "r²SCAN+rVV10 single point on a slab in our DFT code, with a search for lower electronic states, 2 runs (94 to 101 atoms): 121 to 149 s each on 16 vCPUs (AMD EPYC, Intel Xeon).", "optB88-vdW single point on a slab in our DFT code, with a search for lower electronic states, 2 runs (94 to 101 atoms): 47 to 48 s each on 16 vCPUs (AMD EPYC, Intel Xeon).", "RPBE single point on a slab in our DFT code, with a search for lower electronic states, 2 runs (94 to 101 atoms): 28 to 44 s each on 16 vCPUs (AMD EPYC).", "rev-vdW-DF2 relaxation of a held top in our DFT code, with the learned potential PET-MAD choosing the steps (101 atoms): 556 s on 16 vCPUs (Intel Xeon).", "rev-vdW-DF2 force constants of an adsorbate by finite differences in our DFT code, 2 runs (101 atoms): 452 to 706 s each on 16 vCPUs (Intel Xeon)."]}